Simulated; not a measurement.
{"formula": "Zn2Pt2O7", "space_group": "Fd-3m", "property": "plasma frequency and Fermi velocity", "method": {"name": "r²SCAN", "program": "The DFT code and BoltzTraP2 26.3.1", "known_error": "In our tests on 28 metals, its plasma frequencies missed the measured ones by 13% in the median and were mostly too high, most of all in the magnets Fe and FeSn, at 1.7 and 2.6 times the measured."}, "notes": ["BoltzTraP2 interpolated the bands from 84 irreducible k-points. The sums over the Fermi surface are at 300 K, without spin–orbit coupling. The plasma frequency is Drude's, unscreened. All electrons are taken to have one mean free path λ, which isn't calculated. Correlations that make electrons heavier are left out.", "These are the figures of the magnetic order that is given, and can change much with that order.", "The remaining notes are on the crystal's structure and ground state.", "Without a U, r²SCAN can turn an insulating oxide or halide with moments into a metal.", "r²SCAN can give a metal moments that are too large, or that the real one lacks, and can choose the wrong order."], "values": {"plasma_frequency_eV": 1.94, "rms_fermi_velocity_1e5_m_per_s": 1.63, "resistivity_times_mean_free_path_1e-16_ohm_m2": 22.7, "spin_polarisation_of_current_percent": -61}, "structure": {"origin_choice": 2, "cell": {"a": 9.828}, "sites": [["Zn", "16c", 0, 0, 0], ["Pt", "16d", 0.5, 0.5, 0.5], ["O", "8a", 0.125, 0.125, 0.125], ["O", "48f", 0.4104, 0.125, 0.125]], "relaxed_in": "r²SCAN", "starting_structure": "a calculated one from the Alexandria database"}, "ground_state": {"method": "r²SCAN", "program": "dft", "energy_above_hull_meV_per_atom": 126, "magnetic_order": "ferromagnetic"}, "notes_on_the_results": {"notes": ["The mean plasma frequency is 0.86 eV for the majority spin and 1.73 eV for the minority spin, which add in squares. In these sums the two spins have 0.11 and 0.47 states per eV and atom, with root-mean-square velocities of 1.67 and 1.62 × 10⁵ m/s. With one relaxation time, the current's spin polarisation is 61%, in favour of the minority spin.", "The remaining notes are on the crystal's structure and ground state.", "Spin–orbit coupling takes the ground state's largest spin moment from 0.29 to 0.18 μB."]}, "run_times": {"this_property": ["r²SCAN single point with band energies, 5 runs (22 atoms, 7×7×7 k-mesh, spin-polarised): from 12 s (bands at 20 k-points) to 62 s (bands at 320 k-points) on 16 vCPUs (AMD EPYC), summing to 2.8 min.", "BoltzTraP2, band interpolation and Boltzmann transport, 3 runs (22 atoms, 15 bands): from 12 s (20 irreducible k-points) to 14 s (45 irreducible k-points) on 4 vCPUs (AMD EPYC), summing to 38 s.", "Together these used 48 vCPU-minutes."]}}